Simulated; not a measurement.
{"formula": "Ti6CrSn2", "space_group": "P-62m", "property": "orbital make-up of the electronic states", "method": {"name": "r²SCAN, with Löwdin's projections of the states", "program": "our DFT code", "known_error": "In our tests on 61 crystals, our DFT code and VASP agreed within 0.05 eV on a centre and 1 point on a share nine times in ten, but another choice of orbitals often changes a share by 10 to 60% of itself, and typically moves a centre by 0.1 eV, or by 0.3 for an early metal's d and 0.7 for a metal's p."}, "notes": ["Our DFT code projects the states on free atoms' orbitals, made orthogonal by Löwdin's method, and our own script averages over energy, so counts and shares are approximate.", "A shell's centre is the mean energy of the middle 80% of its filled states, over all its element's atoms, and its marks are the means around their 10% and 90% points. Its count includes its share of the bonds, so a formally empty shell has one too.", "Energies are from the Fermi level, and states are counted down to −17 eV. A shell may have gaps between its marks, so its centre is a mean and needn't be a level. Weight in a distant band can pull a mark far out, and the centre too.", "Densities of states are of both spins, and are converged to about 5%, except beside narrow peaks and in dips. Those at the Fermi level are averaged over about 0.1 eV, so beside a steep edge they take in its tail.", "The rest of the states lies in shells that aren't named, such as most elements' outer s, or in no orbital, as between the atoms. Most metals' empty p shells aren't projected on, so their neighbours' counts and shares take in part of that weight.", "These states are calculated without spin–orbit coupling, which would split Sn 5p.", "The remaining notes are on the crystal's structure and ground state.", "r²SCAN puts the magnetic metals Cr, Fe and Co too low in energy beside many of their compounds, so one that has been made can seem unstable, most of all where that element is among its competing phases.", "A non-collinear magnetic order, of which none was calculated, may be lower.", "r²SCAN can give a metal moments that are too large, or that the real one lacks, and can choose the wrong order."], "caution": "The crystal's structure or ground state is in some doubt; see the notes after the results.", "values": {"filled_shells": {"Ti 3d": {"electrons_per_atom": 2.9, "centre_eV": -1.34, "lower_mark_eV": -3.2, "upper_mark_eV": -0.3}, "Cr 3d": {"electrons_per_atom": 5.2, "centre_eV": -2.05, "lower_mark_eV": -2.8, "upper_mark_eV": -0.9}, "Sn 5s": {"electrons_per_atom": 1.4, "centre_eV": -7.98, "lower_mark_eV": -9.5, "upper_mark_eV": -4.2}, "Sn 5p": {"electrons_per_atom": 3.2, "centre_eV": -2.99, "lower_mark_eV": -5.4, "upper_mark_eV": -1.2}}, "states_at_the_fermi_level_per_eV_per_atom": 0.42, "mean_states_per_eV_per_atom_in_ranges_from_the_fermi_level": {"−1.5 to 0 eV": 1.06, "−0.3 to 0 eV": 0.69, "0 to 0.3 eV": 0.52, "0 to 1.5 eV": 1.13}, "shares_at_the_fermi_level_percent": {"Ti 3d": 83, "Sn 5p": 5, "Cr 3d": 4, "the rest": 7}, "states_at_the_fermi_level_per_eV_per_atom_of_its_element": {"Ti 3d": 0.52, "Cr 3d": 0.17, "Sn 5s": 0.006, "Sn 5p": 0.1}}, "structure": {"cell": {"a": 7.643, "c": 3.206}, "sites": [["Ti", "3f", 0.3643, 0, 0], ["Ti", "3g", 0.7476, 0, 0.5], ["Cr", "1a", 0, 0, 0], ["Sn", "2d", "1/3", "2/3", 0.5]], "relaxed_in": "r²SCAN", "starting_structure": "a calculated one from the Alexandria database"}, "ground_state": {"method": "r²SCAN", "program": "our DFT code", "energy_above_hull_meV_per_atom": 86, "magnetic_order": "antiferromagnetic"}, "notes_on_the_results": {"notes": ["Within 1.5 eV of the Fermi level the density of states, per eV and atom and averaged over about 0.1 eV, is highest (1.77) at the upper end of that range. Within 1.5 eV of the Fermi level it is lowest (0.42) at +0.05 eV.", "The remaining notes are on the crystal's structure and ground state.", "In its magnetic order, a distortion strains the crystal by up to 0.3% and shifts atoms by up to 0.03 Å, which is averaged out in the structure that is given."]}, "run_times": {"this_property": ["Our DFT code, r²SCAN single point with density of states (18 atoms, 6×6×6 k-mesh, 12×12×12 k-mesh for the density of states, spin-polarised): 6.2 min on 16 vCPUs (AMD EPYC)."]}}